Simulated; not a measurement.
{"formula": "MgTi2O5", "space_group": "Cmc2_1", "property": "orbital make-up of the electronic states", "method": {"name": "r²SCAN, with Löwdin's projections of the states", "program": "our DFT code", "known_error": "In our tests on 61 crystals, our DFT code and VASP agreed within 0.05 eV on a centre and 1 point on a share nine times in ten, but another choice of orbitals often changes a share by 10 to 60% of itself, and typically moves a centre by 0.1 eV, or by 0.3 for an early metal's d and 0.7 for a metal's p."}, "notes": ["Our DFT code projects the states on free atoms' orbitals, made orthogonal by Löwdin's method, and our own script averages over energy, so counts and shares are approximate.", "A shell's centre is the mean energy of the middle 80% of its filled states, over all its element's atoms, and its marks are the means around their 10% and 90% points. Its count includes its share of the bonds, so a formally empty shell has one too.", "What a shell has below the lowest energy that is counted, as in the 2s bands of N, O and F, is left out, so its count can be short.", "Energies are from the valence-band top, and states are counted down to −12 eV. A shell may have gaps between its marks, so its centre is a mean and needn't be a level. Weight in a distant band can pull a mark far out, and the centre too.", "The shares of the highest filled and the lowest empty state are means over any states that are degenerate with them. Those within 0.3 eV can differ, since a flatter band nearby can outweigh that state.", "The rest of the states lies in shells that aren't named, such as most elements' outer s, or in no orbital, as between the atoms. Most metals' empty p shells aren't projected on, so their neighbours' counts and shares take in part of that weight.", "The remaining notes are on the crystal's structure and ground state.", "In a wide-gap oxide of Ti, V, Nb, Ta, Mo or W, the gap in r²SCAN is typically 0 to 15% below the measured edge of absorption, by our tests."], "values": {"filled_shells": {"Ti 3d": {"electrons_per_atom": 1.9, "centre_eV": -2.99, "lower_mark_eV": -4.2, "upper_mark_eV": -1.1}, "O 2p": {"electrons_per_atom": 5.0, "centre_eV": -2.09, "lower_mark_eV": -4.0, "upper_mark_eV": -0.4}}, "shares_within_0.3_eV_of_the_valence_band_top_percent": {"O 2p": 95, "Ti 3d": 3, "the rest": 2}, "shares_within_0.3_eV_of_the_conduction_band_bottom_percent": {"Ti 3d": 94, "O 2p": 4, "the rest": 1}, "shares_of_the_highest_filled_state_percent": {"O 2p": 95, "Ti 3d": 3, "the rest": 2}, "shares_of_the_lowest_empty_state_percent": {"Ti 3d": 100}}, "structure": {"cell": {"a": 3.742, "b": 9.848, "c": 9.85}, "sites": [["Mg", "4a", 0, 0.1438, 0], ["Ti", "4a", 0, 0.1348, 0.3787], ["Ti", "4a", 0, 0.1852, 0.6824], ["O", "4a", 0, 0.043, 0.8141], ["O", "4a", 0, 0.0482, 0.5527], ["O", "4a", 0, 0.2539, 0.1974], ["O", "4a", 0, 0.2935, 0.5129], ["O", "4a", 0, 0.3186, 0.8549]], "relaxed_in": "r²SCAN", "starting_structure": "a calculated one from the Materials Project"}, "ground_state": {"method": "r²SCAN", "program": "our DFT code", "energy_above_hull_meV_per_atom": 23, "magnetic_order": "none"}, "notes_on_the_results": {"notes": ["The remaining notes are on the crystal's structure and ground state.", "The crystal lies 23 meV per atom above another structure of this formula, one from the Materials Project in space group Cmcm."]}, "run_times": {"this_property": ["Our DFT code, r²SCAN single point with density of states (16 atoms, 147 k-points, 1,536-point k-mesh for the density of states): 43 s on 16 vCPUs (AMD EPYC)."]}}